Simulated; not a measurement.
{"formula": "HfAs2", "space_group": "Pnma", "property": "electric field gradients and quadrupole couplings", "method": {"name": "r²SCAN", "program": "dft", "known_error": "In our tests on 74 crystals, 83 quadrupole couplings of various elements lay typically 10% from the measured ones, and within 25% four times in five, though small ones can be far off."}, "notes": ["The gradients are for atoms at rest. Vzz is the tensor's principal value of largest size. A coupling is the size of eQVzz/h, for the isotope's tabulated quadrupole moment Q (Stone, IAEA, INDC(NDS)-0833, 2021). A site's number counts its element's sites in the structure's order.", "Spin–orbit coupling is left out, which can move the gradients at and beside Hf. In our tests it moved some heavy elements' by next to nothing, and Bi's in Bi₂Se₃ by over half."], "caution": "Some of these results are doubtful; see the notes after them.", "values": {"sites": {"Hf": {"Vzz_1e21_V_per_m2": -6.13, "asymmetry": 0.34, "isotope": "177Hf", "quadrupole_coupling_size_MHz": 499, "highest_NQR_line_MHz": 106}, "As1": {"Vzz_1e21_V_per_m2": 3.68, "asymmetry": 0.96, "Vzz_axis": "at 47° to its shortest bond (to Hf)", "isotope": "75As", "quadrupole_coupling_size_MHz": 27.6, "highest_NQR_line_MHz": 15.8}, "As2": {"Vzz_1e21_V_per_m2": -22.7, "asymmetry": 0.01, "Vzz_axis": "at 88° to its shortest bond (to As)", "isotope": "75As", "quadrupole_coupling_size_MHz": 171, "highest_NQR_line_MHz": 85.4}}}, "structure": {"cell": {"a": 6.801, "b": 3.697, "c": 8.975}, "sites": [["Hf", "4c", 0.2262, 0.25, 0.1618], ["As", "4c", 0.0816, 0.25, 0.8522], ["As", "4c", 0.1183, 0.25, 0.4579]], "relaxed_in": "r²SCAN", "starting_structure": "a calculated one from the Materials Project"}, "ground_state": {"method": "r²SCAN", "program": "dft", "energy_above_hull_meV_per_atom": 0, "magnetic_order": "none"}, "notes_on_the_results": {"notes": ["By Löwdin's projections, As1's p orbital along the axis of Vzz holds 1.22 electrons, and the two across it 1.26 each on average; As2's p orbital along the axis of Vzz holds 1.35 electrons, and the two across it 1.02 each on average. These counts move charge from anions to cations, so they compare only between sites with like neighbours, and to about 0.03 electron. In our tests such counts followed large changes of a gradient, but not always those of about 10%.", "At Hf, a coarser mesh of k-points may change the gradient by up to a quarter, or by 0.04 × 10²¹ V/m² where it is small.", "Where the asymmetry is near 1, Vzz's sign and axis say little.", "The remaining notes are on the crystal's structure and ground state.", "Learned potentials relaxed some other structures of this formula and put them higher, and DFT didn't calculate them, so one may still be lower."]}, "run_times": {"this_property": ["r²SCAN single point with electric field gradients, 2 runs (12 atoms): 13 s (396 k-points) and 20 s (840 k-points) on 16 vCPUs (AMD EPYC).", "r²SCAN single point (12 atoms, 396 k-points): 21 s on 16 vCPUs (AMD EPYC).", "Together these used 14 vCPU-minutes."]}}